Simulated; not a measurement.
{"title": "Selective deposition: the packing of a layer of SiMe₂Cl₂ [dichlorodimethylsilane] on bare TiN(100)", "series": [{"series": "Selective deposition: a layer of SiMe₂Cl₂ [dichlorodimethylsilane] on each surface", "what_changes": "the surface"}, {"series": "Selective deposition: a layer of each inhibitor on bare TiN(100)", "what_changes": "the inhibitor"}], "layer": "a layer of SiC₂H₆Cl and Cl from SiMe₂Cl₂, held by Si–N and Cl–Ti bonds", "equation": "SiMe₂Cl₂ → SiC₂H₆Cl* + Cl*", "notation": "A star marks what is bound to the surface. The bonds to the face that are named or listed are only those of each molecule's largest fragment.", "method": {"slab": "The slab was cut from the bulk crystal, with 4 atomic layers. The lowest 2 are held at the bulk's places. Its pattern was then repeated in a wider cell. For this record DFT relaxed all but the 80 held atoms of the slab's 160 (Ti₈₀N₈₀), in a periodic cell of 13.36 by 13.36 Å at 90° (1.78 nm²) that is 22.5 Å high.", "dft": "Plane-wave PAW DFT, with a cutoff of 510 eV (around which the plane waves fade out), a 2×2 mesh of k-points shifted from Γ by 0.5 and 0.5 of a step, Gaussian smearing of 0.2 eV and a dipole correction. Each gas is one molecule in a box, at the same cutoff. Structures were converged on r²SCAN+rVV10's own forces, nearly always to 0.04 eV/Å, and to 0.1 unless a doubt says otherwise, by our optimiser, in which a learned potential only chooses the next point. Each energy is then a single point with a search for lower electronic states, magnetic ones included. The values in optB88-vdW, rev-vdW-DF2 and RPBE are such single points on r²SCAN+rVV10's structures, and not those methods' own minima or saddles. RPBE has no dispersion term, so can put a state that dispersion binds, as it does a large adsorbed molecule, far too high.", "form": "Its form is the product of a first reaction on the clean face: scission of its Si–Cl bond. Our rule on r²SCAN+rVV10's rates picked it as the likeliest to last, of the forms that were calculated.", "search": "Molecules were added one at a time, from 333 starts in all, which the potential PET-MAD (PET-MAD-S 1.6, learned from r²SCAN without spin), with D3(BJ) added, relaxed and ranked. In that search each took the lowest site that was left, and the earlier ones kept theirs, though DFT may have preferred other sites at each coverage. The best were also annealed from 450 K with a second learned potential. At each listed coverage DFT took a few steps from the best few of each search, and relaxed the lowest. A lower packing may exist."}, "known_errors": ["This method's transition states missed our check against measurements: r²SCAN+rVV10 put 18 of 19, mostly of small molecules on silicon and metals, lower against the gas than experiments do, and was off by 0.38 eV on average (76% of their mean size, or 3.7 decades in a rate at 250 °C), and rev-vdW-DF2 by 0.30 eV (59%). A second check judged r²SCAN+rVV10's mean errors by pass marks that we fixed beforehand. Its measurements are mostly of small molecules, and its desorptions mostly of weakly bound ones, near 200 K. The 55 free-energy barriers to desorption from metals were 22% off, mostly too high, which passes, but is no better than guessing one value for all (rev-vdW-DF2 was 30% off, mostly too low, and misses). Without Au and Ag r²SCAN+rVV10's error is 32%, which would miss. The 31 on bare oxides and graphite were 18% off, which passes (rev-vdW-DF2 was 29% off, and misses). The 20 prefactors of desorption were 1.5 decades off, mostly too high, which only just passes, but is no better than guessing one value for all. The 16 free-energy barriers to a first reaction on metals were 26% off, mostly too low, which misses (rev-vdW-DF2 was 26% off, mostly too low, and misses). The 14 free-energy barriers to a layer's decomposition on metals were 51% off, mostly too high, which misses, and is no better than guessing one value for all (rev-vdW-DF2 was 50% off, and misses). The worst was four times too high, in a perfect layer that left its fragments no free site, and 3 more layers gave no value. The 10 chances that a precursor reacts at a collision were 4.2 decades off, too high in 8, which misses, and is no better than guessing one value for all (rev-vdW-DF2 was 4.0 decades off, too high in 8, and misses). About half of those references are our estimates from the dose that saturates a face, whereas the calculation is for its best site. The 12 chances that H₂ or CH₄ reacts at a collision with a metal were 1.6 decades off, too high in 12, which passes (rev-vdW-DF2 was 1.0 decades off, too high in 10, and passes). The 43 full layers' densities were 27% off, which misses. On metals the outcome was right for 42 of 43 molecules that react on heating, and 18 of 27 that leave whole, which misses. Another 5 of its slowest cases hadn't ended. No rate was checked for a precursor of Mo, Ru or Hf, on a native oxide, or for any precursor on a layer.", "Of 30 random early layers that were searched again, twice as hard and from another seed, 28 (nine on conductors) were compared in r²SCAN+rVV10, as the other two had since been given another form. The full layer's count changed in 10 (36%), by one molecule in seven and by two in three, so its density is rough. At the same coverage the mean energy of adding moved by 0.05 eV on average (4% of its mean size), either way. The first molecule's moved by over 0.1 eV in five, and by 0.69 eV (32%) at most.", "Every molecule takes one form, that of the first on the clean face, and counts only if it lies about as close to the face as that. Later reactions, such as further bonds to the face or cross-links, are left out, as are the barriers to adding each molecule. The cell holds a whole number of molecules, so the density comes in steps of 0.56 per nm². A real layer has disorder and gaps that so small a cell can't show.", "Energies are electronic ones, extrapolated to no smearing, with no zero-point, thermal or entropy terms and no spin–orbit coupling. They hold for this slab and coverage, and the slab's size wasn't varied for this case.", "These are calculated steps on ideal slabs, and no forecast of whether or where a film grows, even where the methods agree. A rule that we built on such steps called 22 of 50 published cases of selective deposition rightly (44%), where always saying “no selectivity” gets 25."], "doubts": ["Some of these results are doubtful; see the notes after them."], "coverages": {"about": "An energy of adding is the equation's, for each molecule that was added since the row before, and is negative where that is favourable. Heights are those of each molecule's top atom above the clean face's four highest heavy atoms. The hidden share and the widest opening (a circle's diameter) are of the molecules' van der Waals spheres, seen from straight above. The spacing is the mean distance to the nearest molecule's foot. Charges are Bader's, for each molecule's largest fragment. All but the energies are r²SCAN+rVV10's.", "in_order": [{"molecules": 0, "per_nm2": 0.0, "dipole_e_Å": -0.25, "work_function_eV": 2.81}, {"molecules": 1, "per_nm2": 0.6, "energy_of_adding_eV": {"r²SCAN+rVV10": -1.71, "rev-vdW-DF2": -1.39, "optB88-vdW": -1.56, "RPBE": -0.01}, "bonds_to_the_face": {"Si–N": {"for_each_molecule": 1.0, "mean_Å": 1.72}, "Cl–Ti": {"for_each_molecule": 1.0, "mean_Å": 2.69}}, "heights_Å": [4.1], "spacing_Å": 13.4, "hidden_share": 0.24, "widest_opening_Å": 10.8, "charge_e": 0.73, "dipole_e_Å": -0.71, "work_function_eV": 3.25}, {"molecules": 2, "per_nm2": 1.1, "bonds_to_the_face": {"Si–N": {"for_each_molecule": 1.0, "mean_Å": 1.72}, "Cl–Ti": {"for_each_molecule": 1.0, "mean_Å": 2.68}}, "heights_Å": [4.0, 4.1], "spacing_Å": 6.3, "hidden_share": 0.47, "widest_opening_Å": 6.0, "charge_e": 0.75, "dipole_e_Å": -0.99, "work_function_eV": 3.51}, {"molecules": 3, "per_nm2": 1.7, "is": "the full layer", "bonds_to_the_face": {"Si–N": {"for_each_molecule": 1.0, "mean_Å": 1.73}, "Cl–Ti": {"for_each_molecule": 1.0, "mean_Å": 2.67}}, "heights_Å": [4.0, 4.1, 4.1], "spacing_Å": 5.2, "hidden_share": 0.71, "widest_opening_Å": 3.4, "charge_e": 0.77, "dipole_e_Å": -1.18, "work_function_eV": 3.69}, {"molecules": 4, "per_nm2": 2.2, "is": "one more than the full layer", "bonds_to_the_face": {"Si–N": {"for_each_molecule": 1.0, "mean_Å": 1.74}, "Cl–Ti": {"for_each_molecule": 1.0, "mean_Å": 2.68}}, "heights_Å": [4.0, 4.1, 4.1, 4.3], "spacing_Å": 4.9, "hidden_share": 0.91, "widest_opening_Å": 1.7, "charge_e": 0.77, "dipole_e_Å": -1.21, "work_function_eV": 3.71}]}, "full_layer": {"criterion": "By our own criterion the layer is full once further molecules would each gain over 0.5 eV less than the first, on average. That is the least limit that we use.", "molecules": 3, "per_nm2": 1.7, "count_by_each_method_among_the_listed_coverages": {"r²SCAN+rVV10": 3, "rev-vdW-DF2": 3, "optB88-vdW": 3, "RPBE": 3}}, "values": [{"quantity": "the energy of adding the first molecule", "eV": {"r²SCAN+rVV10": -1.71, "rev-vdW-DF2": -1.39, "optB88-vdW": -1.56, "RPBE": -0.01}, "agreement": "The slab's 3 methods with dispersion agree on the sign, and span 0.32 eV, or 19% of r²SCAN+rVV10's value."}, {"quantity": "the mean energy of adding a molecule, up to the full layer", "eV": {"r²SCAN+rVV10": -1.72, "rev-vdW-DF2": -1.41, "optB88-vdW": -1.61, "RPBE": 0.17}, "agreement": "The slab's 3 methods with dispersion agree on the sign, and span 0.31 eV, or 18% of r²SCAN+rVV10's value. RPBE, without dispersion, has the opposite sign to r²SCAN+rVV10."}], "notes": ["On a 3×3 mesh of k-points, r²SCAN+rVV10 moves the first molecule's energy by -0.02 eV (1%).", "On a 3×3 mesh of k-points, r²SCAN+rVV10 moves the full layer's mean energy by -0.03 eV (2%).", "optB88-vdW's values are less sure, since the program warned of the cell with 1 molecule, the cell with 2 molecules, the cell with 3 molecules, the cell with 4 molecules and the layer with a hole (density in vacuum).", "rev-vdW-DF2's values are less sure, since the program warned of the cell with 1 molecule, the cell with 2 molecules, the cell with 3 molecules, the cell with 4 molecules and the layer with a hole (density in vacuum).", "RPBE's values are less sure, since the program warned of the cell with 1 molecule, the cell with 2 molecules, the cell with 3 molecules, the cell with 4 molecules and the layer with a hole (density in vacuum)."], "structure": {"about": "The full layer as r²SCAN+rVV10 relaxed it, in Å, without the hydrogens on carbon. The vacuum lies along +z.", "cell_in_the_plane": [[13.36, 0.0], [0.0, 13.36]], "molecules": ["Si 8.74 12.61 14.46; C 8.49 14.22 15.34; C 7.72 11.23 15.17; Cl 10.74 12.10 14.94; Cl 3.99 12.08 14.83", "Si 0.75 8.53 14.47; C -0.39 9.64 15.41; C 2.48 8.59 15.14; Cl 0.02 6.58 14.93; Cl 9.39 7.94 14.81", "Si 3.52 3.33 14.45; C 5.04 2.43 15.07; C 2.03 2.82 15.42; Cl 3.94 5.35 14.98; Cl 11.90 2.65 14.80"], "atoms_of_the_face_that_they_are_bonded_to": "Ti 4.03 12.00 12.42; Ti -0.02 6.59 12.28; Ti 10.79 12.01 12.29; Ti 12.03 2.67 12.44; Ti 4.04 5.43 12.29; Ti 9.37 7.98 12.45; N 8.66 12.70 12.73; N 3.34 3.31 12.74; N 0.67 8.70 12.75"}, "notes_on_the_results": {"doubts": ["The program warned of the cell with 1 molecule (density in vacuum).", "The program warned of the cell with 2 molecules (density in vacuum).", "The program warned of the cell with 3 molecules (density in vacuum).", "The program warned of the cell with 4 molecules (density in vacuum).", "The program warned of the layer with a hole (density in vacuum)."]}, "run_times": ["search for a layer's packing with the learned potential PET-MAD and D3(BJ), 5 runs (171 to 215 atoms): 283 to 1,063 s each on 32 vCPUs (AMD EPYC, Intel Xeon).", "r²SCAN+rVV10 relaxation, with the learned potential PET-MAD choosing the steps, 3 runs (160 to 182 atoms): 98 to 790 s each on 16 vCPUs (AMD EPYC, Intel Xeon).", "r²SCAN+rVV10 single point, with a search for lower electronic states, 7 runs (160 to 204 atoms): 843 to 1,996 s each on 16 vCPUs (AMD EPYC, Intel Xeon).", "anneals by molecular dynamics, and relaxations with a learned potential, and not DFT, 4 runs (171 to 204 atoms): 58 to 131 s each on one shared H100.", "r²SCAN+rVV10 start of a relaxation, with the learned potential PET-MAD choosing the steps, 20 runs (171 to 204 atoms): 163 to 632 s each on 16 vCPUs (AMD EPYC, Intel Xeon).", "r²SCAN+rVV10 relaxation of a molecule in the DFT code, with the learned potential PET-MAD choosing the steps (11 atoms): 42 s on 8 vCPUs (Intel Xeon).", "r²SCAN+rVV10 single point of a molecule in the DFT code, with a search for lower electronic states (11 atoms): 67 s on 8 vCPUs (Intel Xeon).", "search for a layer's weakest molecule with the learned potential PET-MAD and D3(BJ) (193 atoms): 72 s on 16 vCPUs (AMD EPYC).", "rev-vdW-DF2 single point, with a search for lower electronic states, 6 runs (160 to 204 atoms): 355 to 939 s each on 16 vCPUs (AMD EPYC, Intel Xeon).", "optB88-vdW single point, with a search for lower electronic states, 6 runs (160 to 204 atoms): 363 to 743 s each on 16 vCPUs (AMD EPYC, Intel Xeon).", "RPBE single point, with a search for lower electronic states, 6 runs (160 to 204 atoms): 265 to 1,745 s each on 16 vCPUs (AMD EPYC, Intel Xeon).", "rev-vdW-DF2 single point of a molecule in the DFT code, with a search for lower electronic states (11 atoms): 18 s on 8 vCPUs (AMD EPYC).", "optB88-vdW single point of a molecule in the DFT code, with a search for lower electronic states (11 atoms): 17 s on 8 vCPUs (AMD EPYC).", "RPBE single point of a molecule in the DFT code, with a search for lower electronic states (11 atoms): 18 s on 8 vCPUs (Intel Xeon).", "r²SCAN+rVV10 single point, with a search for lower electronic states, 3 runs (160 to 193 atoms): 851 to 2,044 s each on 32 vCPUs (AMD EPYC, Intel Xeon)."]}